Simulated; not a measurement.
{"formula": "VRh6Al", "space_group": "P4/mmm", "property": "optical response and colour of a metal", "method": {"name": "r²SCAN", "program": "dft", "known_error": "In our tests on 21 metals, its reflectance near 633 nm missed the measured one by 4 percentage points in the median, but by 19 to 28 in copper, TiN and AuAl₂, and in an earlier test by 38 in VN."}, "notes": ["The spectrum is that of independent particles, without local fields or spin–orbit coupling. The free electrons' damping isn't calculated, but taken as 0.1 eV. The transitions between bands are smeared by 0.1 eV, and their lifetimes, which would smooth peaks and dips, are left out.", "A reflectance is a flat surface's at normal incidence, and the colour is that of its mirror reflection in daylight. They and ε are means over polarisations. The film is free-standing and has that mean ε, and the sunlight is AM1.5G. The sphere is far smaller than the wavelength, and a value for a range is a mean over photon energy.", "The lowest plasmon is taken as the first energy at which ε₁ rises through zero with an ε₂ under 2, or under 5 if that zero is sharp. The strongest peak of energy loss can lie far higher. Over 8 eV ε₁ often grazes zero, so the plasmon can be many eV wide, and another zero could have counted. Its energy hasn't been tested against measurement."], "values": {"unscreened_plasma_energy_of_free_electrons_eV": 4.76, "least_unscreened_plasma_energy_over_polarisations_eV": 4.65, "polarisation_of_plasmon_and_onset": "none, as they are those of the mean ε", "lowest_plasmon_eV": 21.76, "interband_onset_eV": null, "reflectance_percent": {"450 nm": 74, "550 nm": 75, "633 nm": 74, "650 nm": 75}, "permittivity_at_633_nm": {"ε1": -22, "ε2": 47}, "interband_ε2": {"0.5 eV": 66, "0.75 eV": 65, "1 eV": 66, "1.25 eV": 66, "1.5 eV": 73, "2 eV": 45, "3 eV": 17, "5 eV": 5.9}, "plasmonic_quality_−ε1/ε2_at_633_nm": 0.47, "colour_CIELAB": {"L*": 89, "a*": -1, "b*": 1, "C*": 1}, "sunlight_absorbed_by_an_opaque_piece_percent": 27, "daylight_through_a_10_nm_film_percent": 8, "width_of_hyperbolic_range_eV": 0.0, "absorption_of_a_small_sphere_in_water_um2_per_um3": {"400 to 700 nm": 7.3, "700 to 1350 nm": 2.0}, "mean_interband_ε2_from_800_to_2500_nm": 67}, "structure": {"cell": {"a": 5.358, "c": 3.771}, "sites": [["V", "1a", 0, 0, 0], ["Rh", "2f", 0, 0.5, 0], ["Rh", "4k", 0.2472, 0.2472, 0.5], ["Al", "1c", 0.5, 0.5, 0]], "relaxed_in": "r²SCAN", "starting_structure": "a calculated one from the Alexandria database"}, "ground_state": {"method": "r²SCAN", "program": "dft", "energy_above_hull_meV_per_atom": 30, "magnetic_order": "none"}, "notes_on_the_results": {"notes": ["The free electrons' plasma energy is 4.76 eV (4.6 across c and 5.0 along c). The mean ε₁ first rises through zero at 0.68 eV, but with an ε₂ of 67 that is too damped to count as a plasmon. The lowest zero that is sharp, or has little loss, is the plasmon at 21.76 eV.", "The mean ε₂ of the transitions between bands is already over 1 at 0.3 eV, the lowest energy that is looked at, so no onset is given. A clear window, in which it stays under 1 just above the plasmon, is looked for only where the plasmon lies under 5 eV.", "The absorption of a small sphere of it in water has no strong, clear peak between 0.5 and 5 eV, but rises to 82 μm² per μm³ by 5 eV. The sphere's plasmon needs ε₁ near −3.5 and a small ε₂."]}, "run_times": {"this_property": ["r²SCAN single point with independent-particle optics (8 atoms, 512 k-points, 132 bands, k·p interpolation between the k-points): 81 s on 4 vCPUs (AMD EPYC)."]}}